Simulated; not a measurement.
{"formula": "Mg2InTaO6", "space_group": "R3", "property": "second-order optical susceptibility", "method": {"name": "r²SCAN perturbation theory to third order, for the electrons at low frequency with the ions held", "program": "The DFT code, with our own scripts for the figures over directions", "known_error": "In our tests on 17 crystals with gaps over 1.5 eV in r²SCAN, a main entry was typically 15% from the one measured with infrared light and at worst 3 times it, in NaNO₂, and small entries were far rougher."}, "notes": ["The response has local fields but no excitons, and keeps r²SCAN's own gap, which is about 4.7 eV on its k-mesh, though a mesh can miss the band edges.", "d is half of χ⁽²⁾, in Voigt's notation with x along a and z along c. Symmetry, and Kleinman's at low frequency, gives the entries that aren't listed, and all change sign in the inverted crystal.", "A powder's d is Kurtz and Perry's root mean square over orientations, which ignores phase matching. The largest d is a size, without its sign.", "Miller's ratio is the powder's d over the cube of the mean linear susceptibility.", "The values leave out spin–orbit coupling.", "The remaining notes are on the crystal's structure and ground state.", "In a wide-gap oxide of Ti, V, Nb, Ta, Mo or W, the gap in r²SCAN is typically 0 to 15% below the measured edge of absorption, by our tests."], "values": {"powder_d_pm_per_V": 2.57, "largest_d_with_pump_and_harmonic_polarised_alike_pm_per_V": 5.02, "light_polarised_for_that_d": "along c", "d_pm_per_V": {"d33": -5.02, "d22": 1.47, "d11": 0.71, "d31": -0.47}, "refractive_indices_for_light_polarised": {"across c": 1.999, "along c": 1.975}, "miller_ratio_pm_per_V": 0.099}, "structure": {"cell": {"a": 5.241, "c": 14.131}, "sites": [["Mg", "3a", 0, 0, 0], ["Mg", "3a", 0, 0, 0.5003], ["In", "3a", 0, 0, 0.2135], ["Ta", "3a", 0, 0, 0.7071], ["O", "9b", 0.009, 0.7143, 0.6087], ["O", "9b", 0.0275, 0.3421, 0.7699]], "relaxed_in": "r²SCAN", "starting_structure": "a calculated one, made by putting other elements into a structure from the Materials Project or the Crystallography Open Database and relaxing it with the learned potential PET-OMat"}, "ground_state": {"method": "r²SCAN", "program": "dft", "energy_above_hull_meV_per_atom": 21, "magnetic_order": "none"}, "run_times": {"this_property": ["r²SCAN DFPT Raman tensors and χ⁽²⁾ with their ground state (10 atoms, 3×3×3 k-mesh, 5×5×5 k-mesh for the density and further k-points of its own for the field's response): 35 s on 16 vCPUs (AMD EPYC)."]}}